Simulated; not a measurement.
{"material": "amorphous SiO₂/largely crystalline HfO₂ with an oxide layer of 75% Ho and 25% Ba", "family": "dipole layers between amorphous silica and largely crystalline hafnia", "design": {"dopant": "Ba", "codopant": "Ho", "share": 75}, "added_cations_1e14_per_cm2": {"Ba": 1.81, "Ho": 5.44}, "method": "Learned potentials made this structure. NEP89 quenched the two films, and PET-MAD relaxed them, and then, with every mass set to 25 u, melted the middle of the stack at 5000 K, held it at 3200 K for 4.5 ps, cooled it to 1400 K in 9 ps and then to 100 K, and relaxed it. r²SCAN in our DFT code at 500 eV (PAW, Γ point, dipole correction) then relaxed it for up to 12 steps, towards 0.12 eV/Å. Atoms tagged 0 stayed where the potentials put them, and those tagged 2 moved as one body. The undoped stacks' and crystalline oxides' values were calculated beforehand in our DFT code, with the same PAW files. A threshold shift is the vacuum step of a blank, which is the same stack with a layer of HfO₂, less this stack's. The learned potential is poor for open 4f shells, so it melted Y in place of Ho, and only the DFT relaxation tells the two apart. There Ho is trivalent, with its 4f electrons held in the core, so their levels are left out of the gap.", "check_against_measurements": "This method missed its check: for six elements, differences between mean shifts were 0.32 V off, where 0.25 was allowed and predicting no change gives 0.44. That supports a large change's direction, and not its size. The other quantities are unchecked. No measured shift was compared for Ba. No measured shift was compared for Ho.", "limits": "There is no silicon channel, gate metal or fixed charge, and the layer was put at the interface by hand. The potentials have no explicit long-range electrostatics. PET-MAD's energies favour large dipoles more than r²SCAN's do, so it probably exaggerates differences between layers. The slab's free faces can set its gap. The melt's height is fixed by an assumed volume for each oxide, which the added thickness mostly repeats.", "note": "This is one small glass. Its step scatters from glass to glass by 0.6 to 1.2 V, depending on the layer, so only the mean of many is a prediction. A state's shares are as our DFT code divides it among the atoms, and another division would give other shares.", "caution": "Some of these results are doubtful; see the notes after them.", "zero_of_the_shifts": "The blank only adds HfO₂ to HfO₂, which should shift nothing, yet its vacuum step lies 0.26 ± 0.05 V from that of the stack with no layer, for an unknown cause. So the zero of these shifts is unsure by about that much, and those from the blank were mostly more negative than the measured ones.", "threshold_shift_of_all_cells_V": {"mean": -0.553, "standard_error": 0.078, "cells": 128, "mean_from_the_stack_with_no_layer": -0.289}, "r2SCAN": {"vacuum_step_hafnia_less_silica_eV": -0.995, "slab_gap_eV": 4.044, "highest_filled_state_shares": {"O": 0.96, "Si": 0.01, "Hf": 0.02, "Ho": 0.01, "Ba": 0.0}, "lowest_empty_state_shares": {"O": 0.39, "Si": 0.0, "Hf": 0.61, "Ho": 0.0, "Ba": 0.0}, "threshold_shift_V": -0.86, "largest_force_left_eV_per_angstrom": 0.132, "dopants": {"Ba": {"effective_coordination_number": 6.45, "oxygen_bond_angstrom": 2.81, "share_of_its_oxygens_on_Si": 0.57, "share_of_its_oxygens_on_Hf": 0.36}, "Ho": {"effective_coordination_number": 5.48, "oxygen_bond_angstrom": 2.257, "share_of_its_oxygens_on_Si": 0.52, "share_of_its_oxygens_on_Hf": 0.43}}, "Si_O_Si_bridges": 42, "oxygens_on_one_Si": 12, "O_O_bonds": 0}, "structure_from_the_learned_potentials": {"cell_angstrom": [10.5, 10.5, 29.0], "elements": "O O O O O O O O O O Si O O Si O Si O Si Si Si O O Si O Si Si O O O O O O O O O Si Si Si Si O O O O Si Si Si Si O O O O O O Si O Si Si Si O Si Si O O O Si O O O O O O O Hf O O Hf O O O Hf Hf O Hf O Hf Hf Hf Hf O Hf O O Hf O O O Hf Hf Hf O O O O O O O O O O O O Hf Hf O Hf Hf O O O Hf O O Hf O O O O O Hf O O O O O O Hf O O Hf O O O O Hf O Ho O O Ho Ba O O O Ho Ho Ho Ba Ho O O O O O", "tags": "0000001010011001100101110011100000010111111100110101001010111010101111111112112222111122112121221122222111122212112212111111212121221221221122221111111111111111111", "positions_angstrom": [[5.554, 1.892, 6.065], [6.562, 4.452, 5.556], [10.26, 9.547, 7.502], [0.335, 1.472, 8.621], [4.855, 10.169, 7.429], [3.696, 0.195, 5.088], [0.238, 4.627, 13.972], [0.95, 10.071, 5.175], [1.664, 7.898, 11.728], [6.982, 8.707, 7.53], [5.445, 3.518, 6.359], [4.045, 0.598, 14.301], [4.174, 1.829, 11.891], [2.313, 3.588, 5.992], [0.058, 5.784, 7.768], [3.436, 7.379, 9.378], [0.51, 4.602, 10.074], [0.138, 5.9, 6.153], [1.889, 1.726, 8.224], [7.908, 1.596, 13.651], [4.656, 7.613, 8.334], [1.932, 6.831, 9.024], [4.934, 0.924, 13.016], [8.288, 4.083, 9.469], [2.177, 0.62, 5.549], [10.296, 10.442, 8.83], [4.924, 5.09, 12.408], [2.316, 10.481, 11.737], [9.008, 4.609, 11.954], [8.821, 9.131, 5.471], [3.919, 3.954, 5.901], [5.776, 3.847, 7.949], [0.394, 7.495, 5.803], [2.238, 0.575, 7.157], [6.264, 9.827, 5.289], [6.202, 9.044, 11.344], [7.304, 8.705, 5.917], [2.66, 1.551, 11.344], [0.528, 6.063, 9.241], [5.902, 8.536, 14.632], [9.018, 10.494, 9.845], [6.296, 5.495, 10.007], [3.3, 8.862, 9.97], [4.48, 8.084, 15.311], [7.601, 5.665, 5.999], [6.919, 4.729, 8.753], [8.957, 10.277, 11.485], [5.363, 10.067, 12.241], [7.612, 5.646, 7.621], [4.636, 6.829, 16.333], [9.173, 5.46, 5.552], [10.254, 9.804, 12.232], [2.057, 3.175, 7.54], [10.387, 9.056, 5.959], [0.898, 9.606, 9.665], [5.102, 0.3, 5.945], [5.341, 6.01, 11.22], [5.566, 8.991, 8.295], [3.909, 6.238, 10.396], [1.931, 9.182, 10.8], [9.357, 4.865, 10.421], [7.103, 7.134, 5.462], [5.869, 7.496, 11.641], [1.957, 2.213, 5.126], [9.15, 4.601, 13.58], [1.336, 4.87, 5.642], [5.998, 9.418, 9.785], [8.286, 5.734, 14.261], [1.695, 2.506, 12.232], [9.637, 6.486, 10.048], [2.647, 1.714, 9.694], [8.485, 1.197, 12.189], [4.606, 2.811, 18.334], [1.011, 0.371, 14.832], [8.355, 6.903, 20.191], [1.259, 7.175, 22.379], [4.407, 9.287, 16.521], [9.928, 4.056, 18.017], [8.259, 5.809, 23.855], [10.009, 4.51, 23.484], [4.761, 1.926, 22.382], [4.761, 5.806, 23.851], [10.04, 5.537, 19.691], [8.29, 1.712, 20.244], [1.173, 2.881, 18.243], [8.046, 8.197, 18.592], [6.507, 9.758, 23.481], [6.512, 4.513, 23.482], [4.885, 1.644, 16.766], [6.657, 0.348, 19.743], [6.508, 8.286, 22.089], [1.166, 1.687, 20.217], [1.258, 1.924, 22.383], [1.225, 4.345, 19.799], [1.258, 8.615, 23.904], [8.257, 0.557, 23.859], [4.692, 7.764, 18.163], [9.97, 0.261, 19.807], [10.007, 9.76, 23.482], [3.01, 3.036, 22.098], [10.009, 3.036, 22.096], [8.256, 8.616, 23.901], [4.762, 3.366, 23.908], [1.257, 6.858, 20.316], [1.539, 9.32, 16.989], [4.735, 6.833, 20.126], [4.705, 4.275, 19.984], [4.756, 0.557, 23.854], [10.009, 8.286, 22.092], [3.009, 8.287, 22.092], [7.969, 8.793, 16.572], [8.258, 7.174, 22.377], [2.977, 5.429, 19.766], [9.877, 9.24, 18.41], [4.758, 7.174, 22.377], [3.01, 4.51, 23.484], [1.153, 9.655, 20.137], [1.26, 5.805, 23.852], [6.171, 9.237, 18.634], [6.453, 5.355, 19.761], [10.32, 6.782, 18.127], [4.784, 1.398, 19.999], [1.304, 8.242, 18.674], [2.784, 6.768, 18.232], [8.26, 3.367, 23.909], [8.203, 9.635, 20.121], [10.006, 5.757, 21.896], [8.283, 4.37, 19.953], [8.259, 1.923, 22.384], [7.251, 1.134, 17.989], [1.258, 3.364, 23.912], [3.001, 0.508, 21.897], [3.027, 4.041, 18.066], [3.009, 5.759, 21.898], [10.005, 0.508, 21.899], [2.824, 0.318, 19.868], [4.758, 8.614, 23.905], [6.506, 0.508, 21.898], [8.331, 2.888, 18.537], [3.394, 9.134, 19.075], [1.256, 0.556, 23.856], [6.511, 5.758, 21.894], [6.512, 3.037, 22.095], [3.007, 9.761, 23.482], [10.133, 8.264, 14.84], [1.267, 9.026, 13.61], [3.087, 7.965, 14.496], [8.755, 2.999, 14.021], [7.996, 7.824, 14.49], [2.404, 5.173, 12.208], [6.479, 3.738, 18.246], [10.028, 1.462, 18.127], [1.402, 2.783, 16.189], [9.979, 9.944, 16.282], [2.9, 0.502, 16.172], [6.299, 0.036, 16.169], [1.414, 5.881, 16.105], [0.622, 2.367, 14.178], [6.577, 6.698, 18.274], [7.764, 9.18, 11.826], [8.248, 0.582, 14.887], [2.749, 1.447, 18.227], [6.291, 1.697, 13.582]]}, "structure_after_r2SCAN": {"cell_angstrom": [10.5, 10.5, 29.0], "elements": "O O O O O O O O O O Si O O Si O Si O Si Si Si O O Si O Si Si O O O O O O O O O Si Si Si Si O O O O Si Si Si Si O O O O O O Si O Si Si Si O Si Si O O O Si O O O O O O O Hf O O Hf O O O Hf Hf O Hf O Hf Hf Hf Hf O Hf O O Hf O O O Hf Hf Hf O O O O O O O O O O O O Hf Hf O Hf Hf O O O Hf O O Hf O O O O O Hf O O O O O O Hf O O Hf O O O O Hf O Ho O O Ho Ba O O O Ho Ho Ho Ba Ho O O O O O", "tags": "0000001010011001100101110011100000010111111100110101001010111010101111111112112222111122112121221122222111122212112212111111212121221221221122221111111111111111111", "positions_angstrom": [[5.554, 1.892, 6.065], [6.562, 4.452, 5.556], [10.26, 9.547, 7.502], [0.335, 1.472, 8.621], [4.855, 10.169, 7.429], [3.696, 0.195, 5.088], [0.073, 4.524, 13.616], [0.95, 10.071, 5.175], [1.423, 7.998, 11.671], [6.982, 8.707, 7.53], [5.445, 3.518, 6.359], [3.839, 0.379, 14.156], [4.156, 1.814, 11.848], [2.313, 3.588, 5.992], [0.058, 5.784, 7.768], [3.454, 7.354, 9.408], [0.423, 4.68, 10.165], [0.138, 5.9, 6.153], [1.889, 1.726, 8.224], [7.654, 1.611, 13.551], [4.656, 7.613, 8.334], [1.952, 6.8, 9.059], [4.802, 0.847, 12.98], [8.283, 4.092, 9.446], [2.177, 0.62, 5.549], [10.296, 10.442, 8.83], [5.061, 5.123, 12.466], [2.296, 10.503, 11.702], [8.658, 4.875, 11.873], [8.821, 9.131, 5.471], [3.919, 3.954, 5.901], [5.776, 3.847, 7.949], [0.394, 7.495, 5.803], [2.238, 0.575, 7.157], [6.264, 9.827, 5.289], [6.284, 9.044, 11.329], [7.304, 8.705, 5.917], [2.64, 1.574, 11.302], [0.507, 6.088, 9.252], [5.706, 8.389, 14.366], [9.014, 10.513, 9.835], [6.281, 5.523, 9.974], [3.317, 8.829, 10.026], [4.286, 7.883, 14.987], [7.601, 5.665, 5.999], [6.919, 4.729, 8.753], [8.874, 10.459, 11.477], [5.437, 10.08, 12.194], [7.612, 5.646, 7.621], [4.413, 6.649, 16.03], [9.173, 5.46, 5.552], [10.2, 10.438, 12.342], [2.057, 3.175, 7.54], [10.387, 9.056, 5.959], [0.929, 9.634, 9.622], [5.102, 0.3, 5.945], [5.404, 6.021, 11.242], [5.566, 8.991, 8.295], [3.934, 6.282, 10.499], [1.93, 9.211, 10.768], [9.267, 4.985, 10.396], [7.103, 7.134, 5.462], [6.014, 7.487, 11.649], [1.957, 2.213, 5.126], [8.97, 4.594, 13.438], [1.336, 4.87, 5.642], [6.03, 9.405, 9.779], [8.31, 5.682, 14.39], [1.691, 2.547, 12.162], [9.576, 6.576, 9.956], [2.67, 1.711, 9.662], [8.002, 1.252, 12.004], [4.295, 2.715, 18.07], [0.886, 0.4, 14.816], [7.949, 6.773, 19.933], [0.895, 7.047, 22.073], [4.177, 9.068, 16.198], [9.513, 4.056, 17.721], [7.895, 5.681, 23.548], [9.646, 4.382, 23.177], [4.398, 1.798, 22.076], [4.398, 5.678, 23.545], [9.637, 5.425, 19.431], [7.942, 1.592, 19.938], [0.815, 2.868, 17.841], [7.835, 8.044, 18.272], [6.144, 9.631, 23.175], [6.148, 4.385, 23.176], [4.572, 1.38, 16.637], [6.34, 0.201, 19.412], [6.144, 8.158, 21.783], [0.823, 1.58, 19.948], [0.894, 1.796, 22.077], [0.852, 4.271, 19.44], [0.894, 8.487, 23.598], [7.893, 0.429, 23.552], [4.381, 7.625, 17.833], [9.655, 0.209, 19.499], [9.643, 9.632, 23.176], [2.646, 2.908, 21.791], [9.646, 2.908, 21.789], [7.892, 8.488, 23.595], [4.399, 3.238, 23.602], [0.882, 6.755, 19.982], [1.2, 8.927, 16.518], [4.376, 6.739, 19.811], [4.371, 4.172, 19.711], [4.392, 0.429, 23.548], [9.646, 8.158, 21.786], [2.645, 8.159, 21.786], [7.746, 8.686, 16.247], [7.895, 7.046, 22.07], [2.629, 5.314, 19.444], [9.62, 9.247, 18.078], [4.394, 7.046, 22.071], [2.646, 4.382, 23.178], [0.842, 9.565, 19.825], [0.896, 5.677, 23.546], [5.855, 9.149, 18.244], [6.114, 5.26, 19.474], [9.714, 6.797, 17.921], [4.431, 1.281, 19.689], [0.998, 8.156, 18.38], [2.44, 6.651, 17.916], [7.896, 3.239, 23.602], [7.898, 9.504, 19.767], [9.643, 5.629, 21.59], [7.915, 4.236, 19.699], [7.896, 1.796, 22.077], [6.982, 1.01, 17.686], [0.895, 3.236, 23.605], [2.638, 0.38, 21.591], [2.723, 3.906, 17.801], [2.645, 5.631, 21.591], [9.641, 0.38, 21.592], [2.469, 0.264, 19.555], [4.395, 8.486, 23.599], [6.142, 0.38, 21.591], [7.985, 2.8, 18.239], [3.026, 9.119, 18.618], [0.892, 0.428, 23.55], [6.147, 5.63, 21.588], [6.148, 2.909, 21.788], [2.644, 9.634, 23.176], [9.855, 8.302, 14.456], [1.128, 9.084, 13.54], [2.93, 7.782, 14.108], [8.522, 3.01, 13.808], [7.775, 7.744, 14.191], [2.505, 5.264, 12.462], [6.133, 3.635, 17.946], [9.708, 1.435, 17.818], [0.903, 3.04, 15.858], [9.698, 9.916, 16.0], [2.715, 0.182, 16.055], [6.056, -0.124, 15.959], [0.516, 5.871, 15.821], [0.375, 2.249, 13.889], [6.273, 6.606, 17.991], [7.861, 9.172, 11.822], [8.11, 0.578, 14.715], [2.272, 1.338, 17.872], [6.042, 1.667, 13.722]]}, "notes_on_the_results": {"known_limit": "Where our DFT code holds a lanthanide's 4f shell in the core, it uses pslibrary's PAW files with an added f projector. That projector was set by agreement with VASP, so a repeat in VASP isn't wholly independent. "}, "run_times": ["melt and quench of 2 cells with the learned potential PET-MAD, 64 runs (163 atoms): 2,783 to 5,676 s each on 4 vCPUs (AMD EPYC, Intel Xeon).", "r²SCAN relaxation in our DFT code, 128 runs (163 atoms): 131 to 1,271 s each on 16 vCPUs (AMD EPYC, Intel Xeon).", "HSE06 single point in our DFT code, 4 runs (163 atoms): 660 to 1,453 s each on 16 vCPUs (Intel Xeon)."]}